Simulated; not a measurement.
{"formula": "BS", "space_group": "R-3m", "property": "quasiparticle band gap", "method": {"name": "G₀W₀ from r²SCAN, without phonons or spin–orbit coupling", "program": "dft", "known_error": "In our tests on 44 semiconductors without heavy atoms, none an oxide, G₀W₀ from r²SCAN missed the measured band gap by 0.15 eV on average, and was more often too wide."}, "notes": ["Excitons absorb light below this gap: by some tens of meV in a covalent semiconductor, by up to several tenths of an eV in an oxide, and by 1 to 4 eV where molecular ions or separate groups, such as NO₂⁻ or VO₄³⁻, hold them.", "The DFT code gives the quasiparticle levels, and our own scripts extrapolate them in plane waves and k-points and interpolate them onto a denser mesh of k-points.", "Coordinates of k are in the reciprocal axes of the conventional cell."], "structure": {"cell": {"a": 3.05, "c": 20.446}, "sites": [["B", "6c", 0, 0, 0.0415], ["S", "6c", 0, 0, 0.251]], "relaxed_in": "r²SCAN+rVV10", "starting_structure": "a calculated one from the Open Quantum Materials Database"}, "values": {"band_gap_eV": 3.46, "gap_type": "indirect", "valence_top_at": "zone-boundary point k = (0, 0, 1.5)", "conduction_bottom_at": "near k = (0, 0.36, 0.58)", "least_direct_gap_eV": 4.79, "least_direct_gap_at": "near k = (0, 0.17, 1.33)", "numerical_error_eV": 0.07, "quasiparticle_weight_at_valence_top": 0.8, "quasiparticle_weight_at_conduction_bottom": 0.81, "gap_between_the_same_states_in_r²SCAN_eV": 2.26, "gap_between_the_same_states_with_bare_exchange_eV": 9.1}, "measured": ["Measured: optical gap 3.1 eV (rhombohedral (r-BS), powder, absorption onset at 400 nm, p-type, UV-vis absorption)."], "ground_state": {"method": "r²SCAN+rVV10", "program": "dft", "energy_above_hull_meV_per_atom": 0, "band_gap_eV": 2.23, "magnetic_order": "none"}, "notes_on_the_results": {"notes": ["G₀W₀ starts from r²SCAN without rVV10, whose gap on this structure is 2.26 eV.", "On 128 k-points, with the screening and the empty bands cut off at 100 eV, G₀W₀'s gap is an unconverged 3.30 eV. Extrapolating the mesh, from 50 and 128 points, changes that by +0.02 eV. Extrapolating the basis, by runs with harder PAW files and cutoffs of up to 400 eV on a coarser mesh, and by a remainder that is fitted to higher cutoffs in small cells, changes it by +0.14 eV. An edge lies between the mesh's points, where the correction is interpolated. The numerical error is about ±0.07 eV, mostly from the basis."]}, "run_times": {"this_property": ["G₀W₀@r²SCAN quasiparticle energies with their ground state, 6 runs (4 atoms): from 5 s (16 k-points, 134 bands, 100 eV screening cutoff) to 17 s (16 k-points, 1,006 bands, 400 eV screening cutoff) on 4 vCPUs, summing to 50 s.", "r²SCAN+rVV10 single point with band energies (4 atoms, 200 k-points, bands at 24 k-points): 3 s on 4 vCPUs (Intel Xeon Platinum 8375C).", "Together these used 3.5 vCPU-minutes."]}}